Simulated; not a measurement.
{"formula": "AlI3", "space_group": "P2_1/c", "property": "relaxed structure and ground state", "method": {"name": "SCAN", "program": "VASP 6.6.1", "in_general": "The crystal is relaxed with density functional theory in VASP, a plane-wave PAW code, using SCAN, a meta-GGA functional, with spin. DFT starts from a learned potential's guess (PET-MAD or PET-OMat) where that lies near the starting structure, and from the starting structure too where the guess goes far. A few collinear magnetic orders are tried wherever a moment survives, and the relaxation keeps the starting symmetry unless such an order lowers it. All this is at 0 K, for perfectly ordered crystals, without zero-point energy, spin–orbit coupling, a Hubbard U or long-range dispersion forces. VASP gives the energies, forces and stresses, and our own optimiser moves the atoms and the cell, with the stress corrected for the finite cutoff.", "caveats": ["Spin–orbit coupling, which is left out, may narrow this gap. In our tests on 207 iodides, pooled over methods from PBE and r²SCAN to hybrids and G₀W₀, it took 0.2 eV off the gap in the median, and up to 0.5."]}, "values": {"volume_Å3_per_atom": 43.99, "density_g_per_cm3": 3.85, "formation_energy_eV_per_atom": -0.721, "band_gap_eV": 3.57, "least_direct_gap_eV": 3.59, "magnetic_order": "none"}, "structure": {"cell": {"a": 9.765, "b": 6.242, "c": 12.143, "beta": 108.03}, "sites": [["Al", "4e", 0.1923, 0.0029, 0.0477], ["I", "4e", 0.0013, 0.7229, 0.3852], ["I", "4e", 0.3233, 0.2537, 0.4537], ["I", "4e", 0.328, 0.7367, 0.707]], "relaxed_in": "SCAN", "starting_structure": "a measured one from the Crystallography Open Database", "before_relaxation": {"space_group": "P2_1/c", "cell": {"a": 9.591, "b": 6.069, "c": 11.902, "beta": 108.05}, "sites": [["Al", "4e", 0.1947, 0.0019, 0.0485], ["I", "4e", 0.0008, 0.7312, 0.3833], ["I", "4e", 0.3274, 0.2495, 0.4538], ["I", "4e", 0.3295, 0.7448, 0.7094]]}}, "measured": ["Measured at an unlisted temperature: a = 9.591 Å, b = 6.069 Å, c = 11.902 Å and β = 108.05° (Zeitschrift für Kristallographie 219, 88, 2004; COD 8104000). The relaxed volume is 6.8% larger. In the measured cell, the relaxed fractional coordinates put every atom within 0.06 Å of its measured place."], "notes_on_the_results": {"notes": ["Relaxed AlI₃: space group P2_1/c, 16 atoms in the primitive cell, 43.99 Å³ per atom, 3.85 g/cm³", "Neighbours: Al has 4 I (2 at 2.48 and 2 at 2.66 Å) [AlI₄ tetrahedron, angles 96 to 120°]. I1 has 2 Al at 2.66 Å (84° apart). I2 has 1 Al at 2.48 Å. I3 has 1 Al at 2.48 Å. The shortest Al–Al distance is 3.57 Å.", "The strongest bonds, judged by their lengths, form separate Al₂I₆ groups, and the shortest contact between those is I–I at 4.29 Å.", "Formation energy: −0.721 eV per atom, from fcc Al (space group Fm-3m) and solid I₂ (space group Cmce).", "Magnetism: no moments survive from a start with parallel spins.", "Band gap (SCAN): 3.57 eV, indirect, from a point near k = (0.32, 0.38, 0.3) to Γ. The least direct gap is 3.59 eV, at Γ. Spin–orbit coupling, which is left out, may narrow this gap. In our tests on 207 iodides, pooled over methods from PBE and r²SCAN to hybrids and G₀W₀, it took 0.2 eV off the gap in the median, and up to 0.5. Here k is in the reciprocal axes of the conventional cell."]}, "run_times": {"this_calculation": ["VASP, SCAN single point (16 atoms, 9 k-points, spin-polarised, light settings): 3.9 min on 4 vCPUs (Intel Xeon).", "The learned potential PET-OMat, finite-difference Hessian to precondition DFT's relaxation, 2 runs (16 atoms): 9 to 10 s each on 4 vCPUs (Intel Xeon).", "VASP, SCAN relaxation, 2 runs (16 atoms): 5.3 min (9 k-points, 4 steps) and 7.9 min (36 k-points, 3 steps) on 16 vCPUs (AMD EPYC).", "VASP, SCAN single point with band energies (16 atoms, 18 k-points, bands at 85 k-points): 12 min on 16 vCPUs (AMD EPYC).", "Together these used 6.9 vCPU-hours."]}}